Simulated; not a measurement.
{"formula": "HfTiS6", "space_group": "Pm", "property": "one free layer's structure and bands, and the energy to peel it off the crystal", "method": {"name": "r²SCAN+rVV10, with HSE06 for the gap that is marked so", "program": "dft", "known_error": "In our tests its exfoliation energies lay within the wide scatter of measurements for three crystals and 35% under the one measurement for a fourth, the gaps of 11 monolayers were on average a fifth narrower than tunnelling spectra give on a substrate (which itself narrows them), and the ionisation energies of three dichalcogenides were within 0.15 eV of the usual values on a substrate, so that with the narrow gaps their affinities came out 0.4 to 0.6 eV too large, while wide-gap BN's ionisation energy was 1.5 eV too small. Those tests were all without HSE06."}, "notes": ["A layer's two faces differ, and the crystal's layers all point one way, so the free layer's energy includes that of the field across it, which the crystal lacks.", "The layer is polar, so its ionisation energies and affinities are for its lower face and then its upper one, by the heights in its structure.", "The layer's other figures leave out spin–orbit coupling.", "The shortest contact between the crystal's layers is S–S.", "The layer was relaxed with about 14 Å of vacuum between its images, keeping its symmetry, and wasn't tested for distortions or unstable vibrations. Its cell is converged to about 0.3% by its stress, with any steps made between relaxations in fixed cells.", "The space group and the ground state are the bulk crystal's, as are the sizes of the errors in the later notes, though their warnings about the method hold for the layer too."], "caution": "Some of these results are doubtful; see the notes after them.", "structure": {"free_layer": {"layer_group_in_its_standard_setting": "pmm2", "cell": {"a": 3.502, "b": 5.066, "gamma": 90.0}, "columns": ["element", "x", "y", "height_Å"], "atoms": [["Hf", 0.0, 0.0, -1.303], ["Ti", 0.5, 0.5, 1.407], ["S", 0.5, 0.2055, -2.884], ["S", 0.5, 0.7945, -2.884], ["S", 0.0, 0.5, -0.36], ["S", 0.5, 0.0, 0.553], ["S", 0.0, 0.2994, 2.884], ["S", 0.0, 0.7006, 2.884]], "relaxed_in": "r²SCAN+rVV10"}, "bulk_crystal": {"cell": {"a": 5.057, "b": 3.504, "c": 8.9, "beta": 97.42}, "sites": [["Hf", "1a", 0, 0, 0], ["Ti", "1b", 0.4307, 0.5, 0.693], ["S", "1a", 0.1906, 0, 0.5274], ["S", "1a", 0.4762, 0, 0.8937], ["S", "1a", 0.5918, 0, 0.525], ["S", "1b", 0.2493, 0.5, 0.1775], ["S", "1b", 0.8384, 0.5, 0.1812], ["S", "1b", 0.952, 0.5, 0.7899]], "relaxed_in": "r²SCAN+rVV10", "starting_structure": "a calculated one from the Open Quantum Materials Database"}}, "values": {"exfoliation_energy_meV_per_Å2": 21.7, "exfoliation_energy_meV_per_atom": 48, "layer_band_gap_eV": 0.84, "layer_gap_is_direct": true, "layer_valence_top_at": "Γ", "layer_conduction_bottom_at": "Γ", "layer_band_gap_hse06_eV": 1.47, "layer_band_gap_with_spin_orbit_eV": 0.83, "layer_ionisation_energy_eV": [6.08, 5.78], "layer_electron_affinity_eV": [5.24, 4.95], "layer_step_in_vacuum_level_eV": 0.29, "layer_magnetic_order": "none", "layer_thickness_between_outermost_nuclei_Å": 5.77, "layer_strain_when_freed_percent": {"least": 0.0, "greatest": 0.2}, "layer_spacing_in_the_crystal_Å": 8.83, "shortest_contact_between_layers_Å": 3.62}, "ground_state": {"method": "r²SCAN+rVV10", "program": "dft", "energy_above_hull_meV_per_atom": 11, "magnetic_order": "none"}, "notes_on_the_results": {"notes": ["Where the edges lie is less sure than the gap, since other valleys may come close.", "In HSE06, by the DFT code, at the same positions and without spin–orbit coupling or a dipole correction, the layer's gap is 1.47 eV, direct or nearly so. The crystal's gap in HSE06 is 1.47 eV.", "In the DFT code's r²SCAN+rVV10, with no dipole correction, the layer's gap is 0.83 eV with spin–orbit coupling and 0.84 eV without.", "The remaining notes are on the crystal's structure and ground state.", "At its size, the gap in r²SCAN+rVV10 is typically 20 to 40% too narrow, by our tests, and can be under half the real one."]}, "run_times": {"this_property": ["r²SCAN+rVV10 single point, 8 runs (8 atoms): from 9 s (54 k-points, cell with vacuum) to 20 s (270 k-points) on 4 vCPUs (AMD EPYC), summing to 2.1 min.", "r²SCAN+rVV10 single point (8 atoms, 270 k-points): 11 s on 16 vCPUs (AMD EPYC).", "r²SCAN+rVV10 relaxation in a fixed cell, 4 runs (8 atoms, 54 k-points, cell with vacuum): from 8 s (4 steps) to 10 s (5 steps) on 16 vCPUs (AMD EPYC), summing to 36 s.", "r²SCAN+rVV10 single point with band energies, 2 runs (8 atoms, 54 k-points, bands at 93 k-points, cell with vacuum): 12 to 14 s each on 16 vCPUs (AMD EPYC).", "r²SCAN+rVV10 single point with band energies, 2 runs (8 atoms, 54 k-points, bands at 8 k-points, cell with vacuum): 11 to 12 s each on 4 vCPUs (AMD EPYC).", "HSE06 single point with band energies, 2 runs (8 atoms): 36 s (120 k-points, bands at 3 k-points) and 38 s (50 k-points, bands at 1 k-point) on 16 vCPUs (AMD EPYC).", "r²SCAN+rVV10+SOC single point with band energies (8 atoms, 32 k-points, bands at 14 k-points, cell with vacuum): 16 s on 16 vCPUs (AMD EPYC).", "Together these used 53 vCPU-minutes."]}}